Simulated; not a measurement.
{"formula": "ZnS", "space_group": "P6_3mc", "property": "point defect", "of": {"defect": "Cu on Zn's site", "site": ["Zn", "2b", "1/3", "2/3", 0.8332]}, "method": {"name": "HSE06 supercell at one k-point, with the atoms relaxed from where r²SCAN left them after a search in PBEsol, and corrected for its size, with r²SCAN's changes of energy in a larger supercell of 192 atoms", "program": "VASP 6.6.1, with our DFT code for the band gap and the permittivities, and pydefect 0.10.1 for the correction", "known_error": "Twelve levels of V to Ni in five semiconductors, none an oxide or halide, lay 0.2 eV too near the valence band on average and up to 0.75; those tests had no larger supercell and no relaxation in the hybrid."}, "notes": ["Where Cu has a partly filled d or f shell, its levels are less sure, since its starting structures and spins come from semilocal functionals, and a hybrid too can misplace such a shell.", "Only the nearest neighbours are listed, so longer bonds may be left out. An element's sites are numbered in the order in which the structure lists them.", "The remaining notes are on the crystal's structure and ground state.", "The gap in r²SCAN is typically 20 to 30% too narrow, by our tests."], "caution": "Some of these results are doubtful; see the notes after them.", "structure": {"cell": {"a": 3.81, "c": 18.689}, "sites": [["Zn", "2a", 0, 0, 0], ["Zn", "2b", "1/3", "2/3", 0.1668], ["Zn", "2b", "1/3", "2/3", 0.8332], ["S", "2a", 0, 0, 0.1251], ["S", "2b", "1/3", "2/3", 0.2916], ["S", "2b", "1/3", "2/3", 0.9581]], "relaxed_in": "r²SCAN", "starting_structure": "a calculated one from the Materials Project"}, "values": {"host_band_gap_eV": 3.39, "stable_charges": [0, -1], "transition_levels": [{"charges": "0/-1", "above_valence_band_eV": 1.05, "below_conduction_band_eV": 2.35}], "capture_of_a_carrier": {"charge_before": 0, "captures": "electron", "zero_phonon_line_eV": 2.35, "relaxation_energy_eV": 0.28, "mean_phonon_energy_meV": 35, "huang_rhys_factor": 7.9, "classical_barrier_to_nonradiative_capture_eV": 3.9, "emission_peak_if_radiative_eV": 2.07, "emission_width_at_300_K_eV": 0.3}}, "measured": ["Measured on ZnS (phase not stated): defect level above the valence band 1250 meV, or 1.25 eV (for Cu, acceptor).", "Measured on ZnS (phase not stated): defect level above the valence band 1.3 eV (for Cu, acceptor, approximate).", "Measured on ZnS (phase not stated): defect level above the valence band 1.15 eV (for Cu, singly charged activator (acceptor), optical).", "Measured on ZnS (zinc blende, F-43m): defect level above the valence band 1.2 eV (for Cu, acceptor).", "Measured on ZnS (phase not stated): defect level above the valence band 1250 meV (for Cu, acceptor)."], "ground_state": {"method": "r²SCAN", "program": "our DFT code", "energy_above_hull_meV_per_atom": 0, "magnetic_order": "none"}, "notes_on_the_results": {"notes": ["Charges from +3 to −3 were calculated, in a supercell of 84 atoms whose images lie 10.1 Å apart. There, at one mean-value k-point, away from Γ, VASP relaxed 81 defect structures with PBEsol, and then, with r²SCAN, the best at each charge that the defect held. A relaxation stops, often at its first step in the second functional, once it is predicted to gain under 4 meV more in the first or 8 meV in the second, and that gain is counted. One that runs out of steps may have up to 50 meV left. The size correction (after Kumagai and Oba) uses a static permittivity of 8.4 to 8.6 by axis. Each of three sites of Zn had its own search through the charges. The numbers here are for the site Zn3, on which the defect costs least in r²SCAN, to within 0.05 eV, at a charge of 0.", "VASP then relaxed the perfect cell and three of the defect's structures in HSE06, on the same lattice. The perfect cell's atoms moved by up to 0.01 Å, which gained 0.00 eV, and the defect's structures were given the same moves beforehand. The valence-band top is the perfect cell's highest level, moved by r²SCAN's step from its k-point to the true top, and the gap of 3.4 eV is HSE06's by our DFT code.", "With r²SCAN, VASP also relaxed the states that are stable or nearly so in a larger supercell, of 192 atoms whose images lie 15.2 Å apart, and corrected them likewise. That changed their energies by −0.02 eV at +1, +0.02 eV at 0 and −0.02 eV at −1. HSE06 wasn't run in that cell, and its energies at those charges are given the same changes.", "As the Fermi level rises through the gap, the defect's charge goes from 0 to −1. (0/−1) lies 1.05 eV above the valence-band top and 2.35 eV below the conduction-band bottom. No positive state was found to be stable in the gap (though the crossing (+1/0) lies only 0.11 eV inside the valence band).", "Counting from the valence-band top, the study from r²SCAN's energies, in the same gap, has (+1/0) at 0.37 eV; (0/−1) at 1.16 eV. Not all of that study's levels are settled.", "At a charge of −1, it has 4 S at 2.31 Å, where Zn had 4 S at 2.33 Å. At a charge of 0, with one unpaired electron and 60% of the atoms' spin on one Cu, it has 4 S at 2.27 to 2.33 Å, where Zn had 4 S at 2.33 Å.", "The defect's own relaxation in HSE06 gained 0.03 eV at +1, 0.02 eV at 0 and 0.02 eV at −1.", "At a charge of 0 the defect can capture an electron from the conduction-band bottom, which frees 2.35 eV. The atoms then move, by 1.7 amu^½ Å in mass-weighted distance, and give 0.28 eV to phonons, so the emission peaks at 2.07 eV. Of that relaxation, 0.10 eV is the correction for the cell's size, mostly for the ions' polarisation beyond it. The motion and its forces are only those within the cell. By the forces that set off that motion, the phonons' mean energy is 35 meV, and so the Huang–Rhys factor is 7.9. That makes the band 0.23 eV wide at half its height in the cold, and 0.30 eV at 300 K. The two states' parabolas cross 3.9 eV up, which is the classical barrier to capture without light. Any error in HSE06's gap passes into these energies. Stiff modes rule the phonons' mean energy, so the Huang–Rhys factor is a lower bound. This isn't the light of a transition within Cu's own d or f shells, which wasn't calculated. In our one test, HSE06 put the emission of C in GaN 0.6 eV too low.", "The levels on the other sites are only for information, and are from r²SCAN's energies in the first supercell, counted from HSE06's valence-band top. On Zn1 it costs 0.01 eV more in mid-gap, and has (+1/0) at 0.22 eV; (0/−1) at 1.21 eV. On Zn2 it costs 0.02 eV more in mid-gap, and has (+1/0) at 0.33 eV; (0/−1) at 1.22 eV, though not all of that is settled.", "In r²SCAN another spin lay about as low at a charge of +1. The hybrid may not have been run with that spin, so such a charge may be more stable than it seems here.", "HSE06 often makes so wide a gap too narrow, by a few tenths of an eV or, in the widest, by over 2 eV, so levels may lie further from one edge or both than is given, and one just inside the true gap may be missed.", "Another form of this crystal is 1 meV per atom lower, so this one may be unstable to a distortion that this supercell can't hold."]}, "run_times": {"this_property": ["Our DFT code, r²SCAN single point (12 atoms, 72 k-points): 22 s on 4 vCPUs (Intel Xeon).", "Our DFT code, HSE06 single point (12 atoms, 72 k-points): 31 s on 16 vCPUs (AMD EPYC).", "Our DFT code, r²SCAN single point with band energies (12 atoms, 128 k-points, bands at 4 k-points): 31 s on 4 vCPUs (Intel Xeon).", "Our DFT code, r²SCAN DFPT Γ-point phonons, permittivity and Born charges with their ground state (12 atoms, 98 k-points, further k-points of its own for the field's response): 44 s on 16 vCPUs (AMD EPYC).", "pydefect, finite-size charge corrections, 92 runs: 2 to 4 s each on 4 vCPUs, summing to 3.6 min.", "Its runs, timed or not, include those on the perfect crystal, and the semilocal search for the defect's structures."]}}